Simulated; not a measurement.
{"formula": "Ta5Au", "space_group": "Cmmm", "property": "Mössbauer parameters", "of": {"nucleus": "197Au"}, "method": {"name": "r²SCAN", "program": "dft", "known_error": "Those of linear gold(I) were 11 to 38% too small, and those of square-planar gold(III) up to 1.9 mm/s off, most of all where the measured one is near zero."}, "notes": ["Spin–orbit coupling is left out, which can move the gradients at and beside Ta and Au. In our tests it moved some heavy elements' by next to nothing, and Bi's in Bi₂Se₃ by over half.", "The line was fitted to shifts from −1.47 to +2.45 mm/s, so one outside that range may be further off."], "structure": {"cell": {"a": 3.441, "b": 13.444, "c": 4.611}, "sites": [["Ta", "2a", 0, 0, 0], ["Ta", "4i", 0, 0.3339, 0], ["Ta", "4j", 0, 0.1669, 0.5], ["Au", "2c", 0.5, 0, 0.5]], "relaxed_in": "r²SCAN", "starting_structure": "a calculated one from the Alexandria database"}, "values": {"sites": {"Au": {"isomer_shift_mm_per_s": null, "quadrupole_splitting_mm_per_s": -0.55, "Vzz_1e21_V_per_m2": -4.7, "asymmetry": 0.8, "Vzz_axis": "along c"}}}, "ground_state": {"method": "r²SCAN", "program": "dft", "energy_above_hull_meV_per_atom": 58, "magnetic_order": "none"}, "notes_on_the_results": {"notes": ["The parameters are for atoms at rest. Velocities are for the γ ray of 77.3 keV. The splitting has the sign of eQVzz, for the ground level's tabulated quadrupole moment Q of +547 mb (Stone, IAEA, INDC(NDS)-0833, 2021).", "At Au the isomer shift comes out as +4.77 mm/s.", "By Löwdin's projections in the DFT code, Au's d orbitals hold 9.40 electrons, and dxy + dx²−y² − (dxz + dyz)/2 − dz² is +0.02, with z along the axis of Vzz. These counts move charge from anions to cations, so they compare only between sites with like neighbours, and to about 0.03 electron. A positive imbalance makes Vzz more positive, but uneven p orbitals, which aren't counted, often outweigh it.", "The isomer shift is against a source in Pt, from the density at the nucleus by a straight line that is fitted to the measured shifts of 12 sites. It misses those by nearly a fifth of their range, so the shift isn't given as a value."]}, "run_times": {"this_property": ["r²SCAN single point with electric field gradients (6 atoms, 3,600 k-points): 91 s on 4 vCPUs (Intel Xeon).", "r²SCAN single point with electric field gradients on a coarser k-mesh as a check (6 atoms, 1,750 k-points): 40 s on 4 vCPUs (Intel Xeon).", "r²SCAN single point (6 atoms, 864 k-points): 20 s on 4 vCPUs (AMD EPYC).", "Together these used 10 vCPU-minutes."]}}